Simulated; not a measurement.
{"subject": "Diffusion of one Mo adatom on Ir(111) under 3% of biaxial compression", "series": ["Adatoms on Ir(111) under 3% of biaxial compression, in which the adatom changes", "Mo adatoms on Ir(111), under strain, in which the biaxial strain changes"], "substrate": "The cell has Ir₆₄ and one adatom, in 10.52 × 10.52 Å at 60°, and is 22.1 Å high. It was cut from the fcc crystal (a = 3.834 Å in r²SCAN+rVV10), with close-packed rows along x, and its lowest 32 atoms are held. The clean slab was relaxed in each semilocal method, also from one random shake, which found nothing lower by over 0.02 eV. No other reconstruction was tried, whatever the real face does.", "method": {"r²SCAN+rVV10": "Plane-wave PAW in the DFT code, with a cutoff of 570 eV (the middle of a smooth one), 3 × 3 k-points centred on Γ, Gaussian smearing of 0.15 eV extrapolated to zero, and a dipole correction. Sites and saddles were run without spin, unless a test of each found a lower magnetic state. Each site and saddle is converged to 0.03 eV/Å on DFT's own forces, and each saddle's DFT curvature along its path is negative or nearly zero, unless a doubt says otherwise. Forces had an SCF tolerance of 1e-6 eV an atom, which is looser than the default. Each energy had the default, and the program's search for lower electronic states.", "PBEsol": "Converged in the same way at its own lattice constant (-0.1%), with a cutoff of 420 eV. Its points began at r²SCAN+rVV10's, and it had no search of its own for other sites or paths.", "RPBE": "Converged in the same way at its own lattice constant (+1.4%), with a cutoff of 420 eV. Its points began at r²SCAN+rVV10's, and it had no search of its own for other sites or paths.", "search": "The learned potential PET-MAD-S v1.6.0 and then PET-OMAD-S v1.0.0, corrected to this case's 12 r²SCAN+rVV10 points, proposed the structures. From 6 unlike places it found 2 sites and traced 2 paths between sites, and 4 exchanges with one surface atom, of which DFT followed the lowest if it came within about 0.6 eV of the hops. Every energy here is DFT's, but which sites a saddle joins, and the stability of each point in other directions, rest on that corrected potential. An exchange that DFT didn't follow can still end far below the adatom's lowest site.", "left_out": "The energies have no zero-point or thermal part, and no spin–orbit coupling. The cell is neutral, and the surface has no defects but those named."}, "known_errors": ["No measurement on a strained, capped, alloyed or partly covered metal was compared. Against 87 measured barriers on flat faces, mostly of metals, r²SCAN+rVV10's median error is 26% (0.08 eV), more often too high than too low, which misses our mark of 20%. Between cases that share an adatom or a substrate and differ by over 0.1 eV, it has the right order in 169 of 186 pairs, with a mean error of 47% of the mean difference. The measurements have errors too, and those of different laboratories sometimes differ severalfold. On the 67 that all three have, the median errors are 25% in r²SCAN+rVV10, 26% in PBEsol and 19% in RPBE.", "Against 26 measured adsorption energies of metal atoms, nearly all on metals, r²SCAN+rVV10's median error is 26% (0.53 eV; always guessing the measured median gives 15%), and it binds too strongly in 21. That misses our mark of 10%.", "A harder search from other starts, begun on another potential, was made for 24 random cases of this sort. It changed none of 31 barriers by over 0.03 eV, and 2 more had a value in only one of the searches. Rearranged structures are only met by chance, and it met one over 0.1 eV below the usual search's lowest in 1 of those cases. In one its lowest site was 1.6 eV (20%) higher.", "In 15 random cases on flat metals, two more layers with a finer k-mesh and more vacuum changed barriers by a mean of 0.01 eV (2% of their mean size) and at most 0.03 eV, and adsorption energies by a mean of 0.04 eV (1% or less of their mean size) and at most 0.14 eV. In 1 case the larger cell gave no barrier. In one more the two cells' lowest sites were unlike structures, 2.8 eV apart.", "In 11 random cases on flat metals, a wider cell changed barriers by a mean of 0.01 eV (3% of their mean size) and at most 0.07 eV, and adsorption energies by a mean of 0.04 eV (1% of their mean size) and at most 0.11 eV. In one more the two cells' lowest sites were unlike structures, 1.1 eV apart."], "meanings": "An adsorption energy is from the clean slab and the free atom, and is negative where the atom binds. A barrier for hopping is the highest saddle on the lowest route that was found from the adatom's lowest site to a copy of it, less that site's energy. A structure counts as rearranged, and not as a site, if an atom of the slab has left its place, or if the adatom lies over 2 Å below where it would touch the slab from above (by covalent radii).", "energies_eV": {"barrier for hopping, in the easiest direction": {"r²SCAN+rVV10": 0.465, "PBEsol": 0.466, "RPBE": 0.457}, "adsorption energy": {"r²SCAN+rVV10": -4.353, "PBEsol": -5.361, "RPBE": -4.185}}, "agreement_between_methods": ["The barrier for hopping spans 0.009 eV among these 3 methods, or 2% of their mean size.", "The adsorption energy spans 1.176 eV among these 3 methods, or 25% of their mean size.", "They agree on the sign of each energy that more than one of them gives."], "rates_per_second": {"about": "At 25, 100, 250 and 400 °C, for crossing one copy of that saddle from the site that its barrier counts from, by transition-state theory with no tunnelling or recrossing. Every method takes r²SCAN+rVV10's prefactors, which treat the adatom alone, on a held slab, as a quantum harmonic oscillator. The prefactors haven't been checked against measurements, and an error of 0.1 eV in a barrier changes a rate 49-fold at 25 °C and 5.6-fold at 400 °C.", "hopping, in the easiest direction": {"prefactor": "3.7e12, 3.7e12, 3.6e12, 3.6e12 (from vibrations of 4.0, 4.0 and 8.4 THz at the site, and 4.6 and 8.2 THz across the saddle)", "r²SCAN+rVV10": "5.1e4, 1.9e6, 1.2e8, 1.2e9", "PBEsol": "4.9e4, 1.9e6, 1.2e8, 1.2e9", "RPBE": "6.9e4, 2.5e6, 1.4e8, 1.4e9", "fastest_over_slowest": "1.4, 1.3, 1.2, 1.2"}}, "routes_in_r²SCAN+rVV10": {"barrier for hopping, in the easiest direction": "Routes of this height span the whole plane. On the corrected potential one of them has 2 moves, of 1.5 and 1.5 Å, and advances by (2.6, 0.0) Å."}, "sites_and_saddles_in_r²SCAN+rVV10": {"lowest site": {"place": "an hcp hollow (above an atom of the second layer)", "nearest_neighbours_A": "3 Ir at 2.35", "height_over_the_clean_slab's_outermost_atom_A": 1.86, "most_displaced_atom_of_the_slab": "Ir, by 0.17 Å", "adatom's_Bader_charge_e": 0.83, "adatom's_Hirshfeld_moment_muB": 0.0, "change_in_the_work_function_eV": -1.24, "atoms_around_the_adatom_A": "Mo 0.00 0.00 0.00; Ir 0.00 -1.60 -1.72; Ir -1.38 0.80 -1.72; Ir 1.38 0.80 -1.72; Ir -2.65 -1.53 -1.87; Ir 0.00 3.06 -1.87; Ir 2.65 -1.53 -1.87; Ir 0.00 0.00 -4.07"}, "saddle of the hop": {"energy_over_the_lowest_site_eV": 0.465, "place": "a bridge", "nearest_neighbours_A": "2 Ir at 2.29", "height_over_the_clean_slab's_outermost_atom_A": 1.88, "most_displaced_atom_of_the_slab": "Ir, by 0.16 Å", "adatom's_Bader_charge_e": 0.81, "adatom's_Hirshfeld_moment_muB": 0.0, "change_in_the_work_function_eV": -1.24, "adatom's_rough_share_of_the_motion_along_the_path": 0.9, "atoms_around_the_adatom_A": "Mo 0.00 0.00 0.00; Ir -0.72 -1.22 -1.80; Ir 0.69 1.23 -1.80; Ir 1.94 -1.12 -1.72; Ir -2.00 1.15 -1.77; Ir 0.63 -3.44 -1.88; Ir 3.29 1.17 -1.88; Ir -3.34 -1.13 -1.89; Ir -0.69 3.46 -1.89; Ir -0.70 0.40 -4.10"}, "other site 1": {"energy_over_the_lowest_site_eV": 0.1, "place": "an fcc hollow (above no atom of the second layer)", "nearest_neighbours_A": "3 Ir at 2.35", "height_over_the_clean_slab's_outermost_atom_A": 1.94, "most_displaced_atom_of_the_slab": "Ir, by 0.22 Å", "adatom's_Bader_charge_e": 0.83, "adatom's_Hirshfeld_moment_muB": 0.0, "change_in_the_work_function_eV": -1.23, "atoms_around_the_adatom_A": "Mo 0.00 0.00 0.00; Ir 0.00 1.58 -1.73; Ir 1.37 -0.79 -1.73; Ir -1.37 -0.79 -1.73; Ir 2.65 1.53 -1.94; Ir 0.00 -3.06 -1.94; Ir -2.65 1.53 -1.94"}}, "clean_surface": {"work_function_eV": {"r²SCAN+rVV10": 5.63, "PBEsol": 5.61, "RPBE": 5.35}, "top_layer's_d_band_centre_from_the_Fermi_level_eV": {"r²SCAN+rVV10": {"Ir": -2.58}}}, "free_atom": {"moment_muB": {"r²SCAN+rVV10": 6.0, "PBEsol": 6.0, "RPBE": 6.0}}, "run_times": ["r²SCAN+rVV10 relaxation of a bulk metal in the DFT code (1 atoms): 12 s on 8 vCPUs (AMD EPYC).", "r²SCAN+rVV10 relaxation of a clean slab (64 atoms): 561 s on 16 vCPUs (AMD EPYC).", "search for sites and paths on the learned potential PET-MAD-S v1.6.0 (65 atoms): 261 s on 8 vCPUs (AMD EPYC).", "r²SCAN+rVV10 single points that steer the search in the DFT code, 2 runs (65 atoms): 388 to 390 s each on 16 vCPUs (AMD EPYC, Intel Xeon).", "search for sites and paths on the learned potential PET-OMAD-S v1.0.0, corrected to the DFT points so far, 2 runs (65 atoms): 129 to 144 s each on 8 vCPUs (AMD EPYC, Intel Xeon).", "r²SCAN+rVV10 points that settle a minimum, and its search for lower states, in the DFT code, 2 runs (65 atoms): 851 to 1,496 s each on 16 vCPUs (Intel Xeon).", "r²SCAN+rVV10 points that settle a saddle, and its search for lower states, in the DFT code (65 atoms): 1,347 s on 16 vCPUs (AMD EPYC).", "r²SCAN+rVV10 single point of a clean slab, with the search for lower states, in the DFT code (64 atoms): 1,066 s on 16 vCPUs (Intel Xeon).", "r²SCAN+rVV10 states of a free atom in the DFT code (1 atoms): 34 s on 8 vCPUs (AMD EPYC).", "r²SCAN+rVV10 single points for the adatom's vibrations in the DFT code, 2 runs (65 atoms): 239 to 383 s each on 16 vCPUs (AMD EPYC, Intel Xeon 6975P-C).", "PBEsol relaxation of a bulk metal in the DFT code (1 atoms): 8 s on 8 vCPUs (AMD EPYC).", "PBEsol relaxation of a clean slab, 2 runs (64 atoms): 25 to 259 s each on 16 vCPUs (AMD EPYC, Intel Xeon).", "PBEsol single point of a clean slab, with the search for lower states, in the DFT code (64 atoms): 249 s on 16 vCPUs (Intel Xeon).", "PBEsol states of a free atom in the DFT code (1 atoms): 10 s on 8 vCPUs (AMD EPYC).", "PBEsol points that settle a minimum, and its search for lower states, in the DFT code, 2 runs (65 atoms): 328 to 424 s each on 16 vCPUs (AMD EPYC 9755, Intel Xeon).", "PBEsol points that settle a saddle, and its search for lower states, in the DFT code (65 atoms): 298 s on 16 vCPUs (AMD EPYC).", "RPBE relaxation of a bulk metal in the DFT code (1 atoms): 9 s on 8 vCPUs (AMD EPYC).", "RPBE relaxation of a clean slab, 2 runs (64 atoms): 38 to 451 s each on 16 vCPUs (Intel Xeon).", "RPBE single point of a clean slab, with the search for lower states, in the DFT code (64 atoms): 300 s on 16 vCPUs (AMD EPYC).", "RPBE states of a free atom in the DFT code (1 atoms): 9 s on 8 vCPUs (AMD EPYC).", "RPBE points that settle a minimum, and its search for lower states, in the DFT code, 2 runs (65 atoms): 409 to 442 s each on 16 vCPUs (AMD EPYC 9755, Intel Xeon).", "RPBE points that settle a saddle, and its search for lower states, in the DFT code (65 atoms): 326 s on 16 vCPUs (AMD EPYC)."]}